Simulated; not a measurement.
{"formula": "Sc11Ir4Sn9", "space_group": "Cmmm", "property": "Mössbauer parameters", "of": {"nucleus": "119Sn"}, "method": {"name": "r²SCAN", "program": "dft", "known_error": "In our tests its isomer shifts missed 27 measured ones by 0.12 mm/s on average, and its splittings were typically a quarter off, and too large for tin(II)."}, "notes": ["The parameters are for atoms at rest. Velocities are for the γ ray of 23.87 keV. The splitting has the sign of eQVzz, for the excited level's tabulated quadrupole moment Q of −132 mb (Stone, IAEA, INDC(NDS)-0833, 2021). A site's number counts its element's sites in the structure's order.", "The hyperfine field rests on the calculated magnetic order, leaves out its orbital and dipolar parts, and isn't given as a value. At Sb in Pd₂MnSb it was 15% too large (Phys. Rev. C 13, OSTI 7362589).", "The isomer shift is against CaSnO₃ or SnO₂, from the density at the nucleus by a straight line that is fitted to the measured shifts of 27 sites. How well it ranks similar crystals hasn't been tested.", "Spin–orbit coupling is left out, which can move the gradients at and beside Ir and Sn. In our tests it moved some heavy elements' by next to nothing, and Bi's in Bi₂Se₃ by over half.", "The gradients are those of the magnetic state, whose order, uneven filling of the orbitals or slight distortion can give a site a gradient or an asymmetry that the structure's symmetry forbids.", "The remaining notes are on the crystal's structure and ground state.", "r²SCAN can give a metal moments that are too large, or that the real one lacks, and can choose the wrong order."], "caution": "The crystal's structure or ground state is in some doubt; see the notes after the results.", "values": {"sites": {"Sn1": {"isomer_shift_mm_per_s": 1.67, "quadrupole_splitting_mm_per_s": -0.55, "Vzz_1e21_V_per_m2": 6.59, "asymmetry": 0.15, "Vzz_axis": "along c (towards a neighbouring Sn)", "contact_hyperfine_field_T": null}, "Sn2": {"isomer_shift_mm_per_s": 1.9, "quadrupole_splitting_mm_per_s": 0.85, "Vzz_1e21_V_per_m2": -9.65, "asymmetry": 0.62, "Vzz_axis": "towards a neighbouring Ir", "contact_hyperfine_field_T": null}, "Sn3": {"isomer_shift_mm_per_s": 1.9, "quadrupole_splitting_mm_per_s": 1.05, "Vzz_1e21_V_per_m2": -12.4, "asymmetry": 0.36, "Vzz_axis": "towards a neighbouring Ir", "contact_hyperfine_field_T": null}}, "mean_isomer_shift_mm_per_s": 1.87}, "structure": {"cell": {"a": 13.94, "b": 21.069, "c": 3.397}, "sites": [["Sc", "2a", 0, 0, 0], ["Sc", "4g", 0.3137, 0, 0], ["Sc", "4i", 0, 0.1553, 0], ["Sc", "4i", 0, 0.3763, 0], ["Sc", "8p", 0.2413, 0.1721, 0], ["Ir", "8q", 0.1562, 0.3967, 0.5], ["Sn", "2c", 0.5, 0, 0.5], ["Sn", "8q", 0.108, 0.2626, 0.5], ["Sn", "8q", 0.1451, 0.0736, 0.5]], "relaxed_in": "r²SCAN", "starting_structure": "a calculated one from the Alexandria database"}, "ground_state": {"method": "r²SCAN", "program": "dft", "energy_above_hull_meV_per_atom": 42, "magnetic_order": "antiferromagnetic", "kind_of_order_is_decided_in_this_method": false}, "notes_on_the_results": {"notes": ["At Sn1 the calculation gives a contact hyperfine field of size 0.9 T.", "At Sn2 the calculation gives a contact hyperfine field of size 2.9 T.", "At Sn3 the calculation gives a contact hyperfine field of size 7.5 T.", "By Löwdin's projections, Sn1's valence shell holds 1.40 s and 3.12 p electrons, of which the p orbital along the axis of Vzz holds 0.93 electrons, and the two across it 1.09 each on average; Sn2's valence shell holds 1.44 s and 3.08 p electrons, of which the p orbital along the axis of Vzz holds 1.13 electrons, and the two across it 0.97 each on average; Sn3's valence shell holds 1.44 s and 3.07 p electrons, of which the p orbital along the axis of Vzz holds 1.13 electrons, and the two across it 0.97 each on average. These counts move charge from anions to cations, so they compare only between sites with like neighbours, and to about 0.03 electron. In our tests an imbalance of under 0.2 electron followed the gradient poorly. In a few test crystals an s electron was worth about +3.6 mm/s of shift, and a p electron −0.4.", "The remaining notes are on the crystal's structure and ground state.", "The magnetic order is undecided, since the lowest states are too close to rank with confidence."]}, "run_times": {"this_property": ["r²SCAN single point with electric field gradients, 2 runs (48 atoms, spin-polarised): 4.9 min (48 k-points) and 5.2 min (108 k-points) on 16 vCPUs (Intel Xeon).", "r²SCAN single point (48 atoms, 96 k-points, spin-polarised): 3.1 min on 16 vCPUs (AMD EPYC).", "Together these used 3.5 vCPU-hours."]}}